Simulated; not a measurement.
{"formula": "Fr2GdAgCl6", "space_group": "Fm-3m", "property": "band gap", "method": {"name": "HSE06, without phonons or spin–orbit coupling, but for the values that name the coupling", "program": "dft", "known_error": "In our tests on ten ionic halides to which it gave 4 to 6 eV, HSE06 was 1.1 to 2.6 eV narrower than the measured band gap."}, "notes": ["The least direct gap is taken within one spin.", "That is with the moments along c, and is only an estimate, since a magnet's band edges may be other states in the two methods.", "The remaining notes are on the crystal's structure and ground state.", "Nearly all the compounds of Fr from which the hull is built are copies of like elements' compounds, so a missing competing phase is likelier than usual.", "r²SCAN+rVV10 can choose the wrong magnetic order, or give one to a crystal that really has none."], "caution": "The crystal's structure or ground state is in some doubt; see the notes after the results.", "values": {"band_gap_eV": 5.14, "gap_type": "indirect", "valence_top_at": "L", "conduction_bottom_at": "Γ", "least_direct_gap_eV": 5.43, "least_direct_gap_at": "L", "band_gap_with_spin_orbit_eV": 4.96}, "structure": {"cell": {"a": 10.72}, "sites": [["Fr", "8c", 0.25, 0.25, 0.25], ["Ag", "4a", 0, 0, 0], ["Gd", "4b", 0.5, 0.5, 0.5], ["Cl", "24e", 0.2526, 0, 0]], "relaxed_in": "r²SCAN+rVV10", "starting_structure": "a guess, made by putting other elements into another crystal's structure, with its cell estimated from like compounds, by learned potentials and a fit to DFT's volumes"}, "ground_state": {"method": "r²SCAN+rVV10", "program": "dft", "energy_above_hull_meV_per_atom": 0, "band_gap_eV": 3.19, "band_gap_with_spin_orbit_eV": 3.0, "magnetic_order": "ferromagnetic", "kind_of_order_is_decided_in_this_method": false}, "notes_on_the_results": {"notes": ["Both edges belong to the majority spin.", "The gap with spin–orbit coupling is HSE06's, less the 0.18 eV that the coupling takes from the gap in r²SCAN+rVV10 on this structure.", "The remaining notes are on the crystal's structure and ground state.", "The magnetic order is undecided, since the lowest states are too close to rank with confidence. The spins lie 7.6 Å or more apart and hardly couple, so they would be paramagnetic at all but the lowest temperatures."]}, "run_times": {"this_property": ["HSE06 single point with band energies (10 atoms, 16 k-points, bands at 2 k-points, spin-polarised): 22 s on 16 vCPUs (Intel Xeon)."]}}